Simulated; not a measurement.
{"formula": "YAu2O4", "space_group": "C2/c", "property": "Mössbauer parameters", "of": {"nucleus": "197Au"}, "method": {"name": "r²SCAN", "program": "dft", "known_error": "Those of linear gold(I) were 11 to 38% too small, and those of square-planar gold(III) up to 1.9 mm/s off, most of all where the measured one is near zero. These runs use the DFT code's usual PAW data, as the ground state did."}, "notes": ["The hyperfine field rests on the calculated magnetic order, leaves out its orbital and dipolar parts, which can be as large, and isn't given as a value. It has hardly been tested at this nucleus, and may be several times off.", "Spin–orbit coupling is left out, which can move the gradients at and beside Au. In our tests it moved some heavy elements' by next to nothing, and Bi's in Bi₂Se₃ by over half.", "The gradients are those of the magnetic state, whose order, uneven filling of the orbitals or slight distortion can give a site a gradient or an asymmetry that the structure's symmetry forbids.", "The line was fitted to shifts from −1.47 to +2.45 mm/s, so one outside that range may be further off.", "The remaining notes are on the crystal's structure and ground state.", "r²SCAN can choose the wrong magnetic order, or give one to a crystal that really has none."], "caution": "The crystal's structure or ground state is in some doubt; see the notes after the results.", "values": {"sites": {"Au1": {"isomer_shift_mm_per_s": null, "quadrupole_splitting_mm_per_s": 1.92, "Vzz_1e21_V_per_m2": 16.4, "asymmetry": 0.8, "Vzz_axis": "at 87° to its shortest bond (to O)", "contact_hyperfine_field_T": null}, "Au2": {"isomer_shift_mm_per_s": null, "quadrupole_splitting_mm_per_s": -1.33, "Vzz_1e21_V_per_m2": -12.0, "asymmetry": 0.54, "Vzz_axis": "at 31° to its shortest bond (to O)", "contact_hyperfine_field_T": null}}}, "structure": {"cell": {"a": 8.311, "b": 10.007, "c": 5.926, "beta": 133.02}, "sites": [["Y", "4e", 0, 0.3756, 0.25], ["Au", "4a", 0, 0, 0], ["Au", "4c", 0.25, 0.25, 0], ["O", "8f", 0.1749, 0.1832, 0.2383], ["O", "8f", 0.1795, 0.4275, 0.0788]], "relaxed_in": "r²SCAN", "starting_structure": "a guess, made by putting other elements into another crystal's structure, and relaxing or resizing it with learned potentials"}, "ground_state": {"method": "r²SCAN", "program": "dft", "energy_above_hull_meV_per_atom": 35, "magnetic_order": "antiferromagnetic"}, "notes_on_the_results": {"notes": ["The parameters are for atoms at rest. Velocities are for the γ ray of 77.3 keV. The splitting has the sign of eQVzz, for the ground level's tabulated quadrupole moment Q of +547 mb (Stone, IAEA, INDC(NDS)-0833, 2021). A site's number counts its element's sites in the structure's order.", "At Au1 the isomer shift comes out as −1.74 mm/s.", "At Au1 the calculation gives a contact hyperfine field of size 140.5 T.", "At Au2 the isomer shift comes out as +1.23 mm/s.", "At Au2 the calculation gives a contact hyperfine field of zero.", "By Löwdin's projections in the DFT code, Au1's d orbitals hold 9.34 electrons, and dxy + dx²−y² − (dxz + dyz)/2 − dz² is −0.37, with z along the axis of Vzz; Au2's d orbitals hold 9.03 electrons, and dxy + dx²−y² − (dxz + dyz)/2 − dz² is +0.37, with z along the axis of Vzz. These counts move charge from anions to cations, so they compare only between sites with like neighbours, and to about 0.03 electron. A positive imbalance makes Vzz more positive, but uneven p orbitals, which aren't counted, often outweigh it.", "The isomer shift is against a source in Pt, from the density at the nucleus by a straight line that is fitted to the measured shifts of 12 sites. It misses those by nearly a fifth of their range, so the shift isn't given as a value.", "The remaining notes are on the crystal's structure and ground state.", "Without a U, the gap in r²SCAN of a compound with moments on an open d shell can be several times too narrow."]}, "run_times": {"this_property": ["r²SCAN single point with electric field gradients (28 atoms, 112 k-points, spin-polarised): 53 s on 16 vCPUs (Intel Xeon).", "r²SCAN single point (28 atoms, 112 k-points, spin-polarised): 87 s on 16 vCPUs (AMD EPYC).", "Together these used 37 vCPU-minutes."]}}